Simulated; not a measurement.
{"formula": "Pt2ZrSi", "space_group": "Cmcm", "property": "plasma frequency and Fermi velocity", "method": {"name": "r²SCAN", "program": "The DFT code and BoltzTraP2 26.3.1", "known_error": "In our tests on 28 metals, its plasma frequencies missed the measured ones by 13% in the median and were mostly too high, most of all in the magnets Fe and FeSn, at 1.7 and 2.6 times the measured."}, "notes": ["BoltzTraP2 interpolated the bands from 672 irreducible k-points. The sums over the Fermi surface are at 300 K, without spin–orbit coupling. The plasma frequency is Drude's, unscreened. All electrons are taken to have one mean free path λ, which isn't calculated. Correlations that make electrons heavier are left out."], "structure": {"cell": {"a": 3.872, "b": 9.657, "c": 6.891}, "sites": [["Pt", "8f", 0, 0.1398, 0.0482], ["Zr", "4c", 0, 0.4409, 0.25], ["Si", "4c", 0, 0.7245, 0.25]], "relaxed_in": "r²SCAN", "starting_structure": "a calculated one from the Open Quantum Materials Database"}, "values": {"plasma_frequency_eV": 3.53, "rms_fermi_velocity_1e5_m_per_s": 4.51, "resistivity_times_mean_free_path_1e-16_ohm_m2": 18.9, "lowest_plasma_frequency_eV": 2.43, "highest_plasma_frequency_eV": 4.31, "resistivity_times_mean_free_path_along_best_axis_1e-16_ohm_m2": 12.4, "resistivity_times_mean_free_path_along_worst_axis_1e-16_ohm_m2": 36.7}, "ground_state": {"method": "r²SCAN", "program": "dft", "energy_above_hull_meV_per_atom": 0, "magnetic_order": "none"}, "notes_on_the_results": {"notes": ["The plasma frequency is 4.31 eV along c, 3.58 along a and 2.43 along b, with a root mean square of 3.53. On their own k-mesh, these sums have 0.38 states per eV and atom at the Fermi level.", "The resistivity times λ is 12.4 × 10⁻¹⁶ Ω m² along c, 19.7 along a and 36.7 along b, with a harmonic mean of 18.9."]}, "run_times": {"this_property": ["r²SCAN single point with band energies (8 atoms, 320 k-points, bands at 102 k-points): 15 s on 4 vCPUs (AMD EPYC).", "r²SCAN single point with band energies, 4 runs (8 atoms, 320 k-points): from 11 s (bands at 672 k-points) to 14 s (bands at 320 k-points) on 16 vCPUs (AMD EPYC), summing to 51 s.", "BoltzTraP2, band interpolation and Boltzmann transport, 3 runs (8 atoms, 4 bands): from 3 s (102 irreducible k-points) to 6 s (672 irreducible k-points) on 4 vCPUs (AMD EPYC), summing to 13 s.", "Together these used 15 vCPU-minutes."]}}